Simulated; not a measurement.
{"property": "formation energy and charge levels of a defect in a 2D semiconductor or insulator", "host": "monolayer InSe (GaSe type)", "formula": "InSe", "defect": "an interstitial of Al inside the layer", "symbol": "Al_i", "series": ["Interstitials in monolayer InSe, with what is put in changing", "Monolayers with Al as an interstitial, with the host changing"], "method": "Plane-wave PAW DFT in our DFT code, on a free-standing monolayer that repeats only in its plane, with no symmetry and no vibrations. r²SCAN+rVV10 made 99 rough relaxations in a cell of 36 sites at one k-point, from different sites, remade bonds, random moves and net spins, and from the lowest neutral shapes among 120 relaxations in a learned potential. The search had no starts from the learned potential PET-MAD. In 3,051 other cases its starts gave a neutral form over 0.1 eV (4% of a typical gap) below the other first starts' in 1.0%, and such a form of another defect in 2.4%. That test covered only neutral states. r²SCAN+rVV10 relaxed the lowest few at each charge in the main cell of 144 sites at Γ, and HSE06, which has no dispersion here, relaxed the lowest few of those, and each charge's shape at the next. r²SCAN+rVV10 also tried HSE06's lowest. rev-vdW-DF2 relaxed only r²SCAN+rVV10's lowest, or failing that HSE06's. Each of these three functionals has its own lattice, which is held. Forces were brought under 0.025 eV/Å. The charges from −2 to +2 were tried. The screened hybrid is a single point on HSE06's structure. It is r²SCAN with a share of exact exchange that follows the sheet's calculated screening, from 14% at short range to 100% at long range. Spin–orbit coupling is only in the values that name it, which are single points with any moment along the normal. Each listed charge's lowest state in the main cell was tested by our DFT code's search for lower electronic states. A charged cell is corrected to a lone defect by our own form of the dielectric-slab correction (after Komsa and others, Phys. Rev. X 4, 031044), with r²SCAN+rVV10's static polarisabilities and the far atoms' potentials.", "lab_check_and_known_error": "This kind missed its lab check for levels, sites and ionisation energies, and passed it for the type of doping. The levels were measured by tunnelling in Mo and W dichalcogenides on substrates, while these sheets are free, and are themselves uncertain by 0.1 to 0.35 eV. With spin–orbit shifts added, HSE06's one-electron levels missed 21 measured depths by 0.30 eV on average (14% of the gap, against a mark of 10%), mostly by being shallower, and ordered 87% of clearly different pairs rightly. Its charge transition levels missed 12 by 0.29 eV (15%), the screened hybrid's by 0.27 (14%), and both ordered only 55% rightly. HSE06 had the measured type of doping in 24 of 26 cases, and the site, shape or spin in 10 of 14, some of them measured on thicker crystals, and two hosts' ionisation energies missed by 3% on average. Before doubtful measurements were set aside those were 25 of 29, 10 of 15 and, for three hosts, 6%. No formation energy was checked against a measurement. In r²SCAN+rVV10, and mostly in Mo and W dichalcogenides, a cell about twice as large moved formation energies and levels by 0.02 eV on average (under 1% of the mean energy or gap), though a shallow carrier's can move by 0.2. In that functional VASP repeated 49 formation energies to 0.02 eV on average (0.7% of their mean size), and 99 levels to under 0.01 eV (0.3% of the gap). In 59 cases from across this kind, a search with three times the starts found an HSE06 state that was over 0.1 eV lower (4% of a typical gap) at 10 of 195 charges, by up to 0.85 eV, though at none in a Mo or W dichalcogenide.", "definitions": "A defect counts as named while its guests stay near their sites and no other atom leaves its own by most of a bond. Other defects of the same atoms, such as swaps, weren't searched in full. Charge transition levels are thermodynamic, between the lowest shapes and spins found at each charge, and include the weakly screened energy of charging a sheet in vacuum. Of the band gaps, only the screened hybrid's and G₀W₀'s have that energy too, so a level just beyond another method's edge (a negative depth) can be inside a free sheet's gap. The screened hybrid's depths can be a few tenths of an eV too large, as its gap is mostly wider than G₀W₀'s and lacks spin–orbit coupling. A substrate or a dielectric would narrow the gap, and make donors and acceptors shallower. A carrier spreads over the cell if its mean weight on the outer half of the atoms is over 60% of that on all. A charge that is only such a carrier isn't counted, and a method that doesn't hold a charge has no value for its levels. A defect that is positive at mid-gap acts as a donor, and one that is negative as an acceptor, while a neutral one may still be a deep trap. There two charges are given where a level lies within 0.1 eV, and a neutral defect's spread carrier counts as given up. The screening length is 2π times the in-plane polarisability. One-electron levels are Kohn–Sham eigenvalues above that method's valence band, aligned by the far atoms with no charge correction. They're among the ten bands on either side of the last filled one, less those that spread over the cell. Without spin or spin–orbit coupling each holds two electrons. HSE06's solid reservoirs have r²SCAN+rVV10's cells, which are scaled to its own minimum unless they hold layers, chains or molecules. In a limit that is rich in one of the host's elements, the monolayer sets the other's, and no further compound is considered. A method in which the monolayer is unstable against its elements has no such limits. Heights count from the bent sheet, and nearest atoms are in Å from the defect's middle, with z along the normal. Moments are Hirshfeld's. A small v is a vacancy.", "notes": ["In HSE06 and r²SCAN+rVV10 neutral Al_i is metastable, since the same atoms are lower as another defect, which is described at the end. No barrier between them was calculated, and no other neutral value is of that form.", "At the charge -1 the atoms ended as another defect than HSE06's, or didn't settle, in rev-vdW-DF2, so those values are left out.", "At the charge -2, r²SCAN+rVV10 didn't hold a further electron at the defect, though a run held it with the same atoms as another defect.", "This interstitial is highly metastable, and pushes one of the host's atoms off its site at only some charges. Each form is the lowest that stayed inside the sheet, so its levels and its stable and mid-gap charges may join different centres, and depend on which forms count.", "In the screened hybrid the charge +2 isn't listed as stable, since it's the lowest only at Fermi levels where the perfect sheet itself traps carriers, or within 0.05 eV of those."], "host_values": {"lattice_constants_Å": {"HSE06": [4.039], "r²SCAN+rVV10": [4.007], "rev-vdW-DF2": [4.049]}, "bonds_in_HSE06_Å": {"In–Se": [2.65], "In–In": [2.8]}, "band_gap_eV": {"HSE06": 2.27, "screened hybrid": 3.18, "r²SCAN+rVV10": 2.07, "rev-vdW-DF2": 1.46, "r²SCAN+rVV10 with spin–orbit coupling": 2.05, "G₀W₀ from r²SCAN, on HSE06's structure": 3.02}, "valence_band_from_the_vacuum_eV": {"HSE06": -6.43, "screened hybrid": -6.95, "r²SCAN+rVV10": -6.27, "rev-vdW-DF2": -6.16, "r²SCAN+rVV10 with spin–orbit coupling": -6.24}, "static_screening_length_in_r²SCAN+rVV10_Å": 40.1, "carriers_trapped_by_the_perfect_sheet": {"about": "In the same cells and methods, the sheet with no defect was searched for a pair of holes or of electrons that traps itself, from joined atoms and broken bonds, and in HSE06 for a single carrier, from a few distortions. A positive depth means that they are lower trapped than in the band, and a negative one that the state is metastable. No barrier to trapping was calculated, and none of this was checked against a measurement.", "states": [{"carriers": "a hole", "structure_in_HSE06": "No bond is made or broken. The largest moment is 0.09 μB, on Se.", "transition": "(+1/0)", "above_the_valence_band_eV": {"HSE06": -0.24, "screened hybrid": 0.2}}, {"carriers": "two holes", "structure_in_HSE06": "One In lies 1.09 Å outwards from a site of In, with 3 Se at 2.52 Å. One In lies 1.09 Å outwards from a site of In, with 3 Se at 2.52 Å. Those two sites are 2.80 Å apart, one above the other.", "transition": "(+2/0)", "above_the_valence_band_eV": {"HSE06": -0.41, "screened hybrid": -0.05, "r²SCAN+rVV10": -0.74}}]}, "formation_energy_eV_per_formula_unit": {"HSE06": -1.29, "r²SCAN+rVV10": -1.2, "rev-vdW-DF2": -0.89}}, "formation_energy_when_neutral_eV": {"caution": "Some of these results are doubtful; see the notes after them.", "from fcc Al": {"HSE06": 2.42, "r²SCAN+rVV10": 2.4, "rev-vdW-DF2": 2.01}, "notes_on_the_results": {"caution": ["At the charge 0 the same atoms were 1.6 eV lower as another defect, in HSE06, which isn't counted."]}}, "energy_released_as_the_free_neutral_atom_joins_the_sheet_eV": {"HSE06": 1.01, "r²SCAN+rVV10": 1.34, "rev-vdW-DF2": 1.34}, "charge_with_the_Fermi_level_at_mid_gap": {"HSE06": "+1", "screened hybrid": "+1", "r²SCAN+rVV10": "+1"}, "charges_stable_within_the_gap": {"HSE06": [1, 0], "screened hybrid": [1, 0, -1]}, "charge_transition_levels": [{"transition": "(+2/+1)", "caution": "Some of these results are doubtful; see the notes after them.", "from_the_vacuum_eV": {"HSE06": -6.72, "screened hybrid": -6.79, "r²SCAN+rVV10": -6.71, "rev-vdW-DF2": -6.75, "r²SCAN+rVV10 with spin–orbit coupling": -6.71}, "above_the_valence_band_eV": {"HSE06": -0.29, "screened hybrid": 0.15, "r²SCAN+rVV10": -0.44, "rev-vdW-DF2": -0.59, "r²SCAN+rVV10 with spin–orbit coupling": -0.46}, "below_the_conduction_band_eV": {"HSE06": 2.55, "screened hybrid": 3.02, "r²SCAN+rVV10": 2.51, "rev-vdW-DF2": 2.05, "r²SCAN+rVV10 with spin–orbit coupling": 2.51}, "notes_on_the_results": {"caution": ["In HSE06 and the screened hybrid the perfect sheet's own level for trapped holes is deeper than this one or within 0.2 eV of it, so in this step the defect holds them little better, if at all. At the charge +1 the same atoms were 0.3 eV lower as another defect, in r²SCAN+rVV10's rough search, which isn't counted."]}}, {"transition": "(+1/0)", "caution": "Some of these results are doubtful; see the notes after them.", "from_the_vacuum_eV": {"HSE06": -5.02, "screened hybrid": -5.12, "r²SCAN+rVV10": -5.12, "rev-vdW-DF2": -5.19, "r²SCAN+rVV10 with spin–orbit coupling": -5.11}, "above_the_valence_band_eV": {"HSE06": 1.41, "screened hybrid": 1.83, "r²SCAN+rVV10": 1.15, "rev-vdW-DF2": 0.97, "r²SCAN+rVV10 with spin–orbit coupling": 1.13}, "below_the_conduction_band_eV": {"HSE06": 0.86, "screened hybrid": 1.35, "r²SCAN+rVV10": 0.92, "rev-vdW-DF2": 0.49, "r²SCAN+rVV10 with spin–orbit coupling": 0.92}, "notes_on_the_results": {"caution": ["At the charge +1 the same atoms were 0.3 eV lower as another defect, in r²SCAN+rVV10's rough search, which isn't counted. At the charge 0 the same atoms were 1.6 eV lower as another defect, in HSE06, which isn't counted."]}}, {"transition": "(0/-1)", "caution": "Some of these results are doubtful; see the notes after them.", "from_the_vacuum_eV": {"HSE06": -4.12, "screened hybrid": -4.13, "r²SCAN+rVV10": -4.16, "r²SCAN+rVV10 with spin–orbit coupling": -4.17}, "above_the_valence_band_eV": {"HSE06": 2.31, "screened hybrid": 2.81, "r²SCAN+rVV10": 2.11, "r²SCAN+rVV10 with spin–orbit coupling": 2.08}, "below_the_conduction_band_eV": {"HSE06": -0.04, "screened hybrid": 0.37, "r²SCAN+rVV10": -0.04, "r²SCAN+rVV10 with spin–orbit coupling": -0.03}, "notes_on_the_results": {"caution": ["At the charge 0 the same atoms were 1.6 eV lower as another defect, in HSE06, which isn't counted. At the charge -1 the same atoms were 0.4 eV lower as another defect, in HSE06, which isn't counted."]}}], "agreement_of_the_methods": "HSE06, r²SCAN+rVV10 and rev-vdW-DF2 agree on the sign of the formation energy from the elements, and span 0.41 eV, or 17% of the largest. HSE06, screened hybrid and r²SCAN+rVV10 agree on its charge at mid-gap. From the vacuum, the 4 functionals' (+2/+1) levels span 0.08 eV, or 4% of HSE06's gap. From the vacuum, the 4 functionals' (+1/0) levels span 0.17 eV, or 7% of HSE06's gap. From the vacuum, the 3 functionals' (0/-1) levels span 0.04 eV, or 2% of HSE06's gap.", "states": [{"charge": 2, "method": "HSE06", "net_spin_μB": 1, "structure": "One In lies 1.18 Å inwards and 1.22 Å sideways from a site of In, with 1 Al at 2.74 Å, 1 Se at 2.74 Å and 3 In at 2.85 and 3.30 (×2) Å. From it, that site's other neighbours are 2 Se at 4.53 Å. One In lies 1.02 Å outwards and 0.50 Å sideways from a site of In, with 3 Se at 2.56 (×2) and 2.88 Å and 1 In at 2.85 Å. One Al lies 0.94 Å outwards and 0.15 Å sideways from a site of In, with 3 Se at 2.37 (×2) and 2.41 Å and 1 In at 2.74 Å. Those two sites are 2.80 Å apart, one above the other. The sheet bends by 0.1 Å across the cell.", "largest_moments_μB": ["In 0.24", "In 0.19", "Se 0.12", "Se 0.12", "Se 0.08", "Se 0.07"], "Bader_charges_e": ["In +0.14", "In +0.81", "Al +2.09"], "one_electron_levels_in_the_gap_eV": {"HSE06": ["0.35: up, filled, 49% on In, 48% on Se", "1.78: up, empty, 69% on In, 28% on Se", "2.17: up, empty, 48% on In, 38% on Se, 14% on Al", "1.27: down, empty, 52% on In, 45% on Se", "1.85: down, empty, 68% on In, 29% on Se"], "r²SCAN+rVV10 with spin–orbit coupling": ["0.29: filled", "0.89: empty", "1.41: empty", "1.49: empty", "1.76: empty", "1.85 (×2): empty", "1.88: empty"]}, "charge_correction_eV": 2.75, "nearest_atoms": ["In 0.81 -0.47 -0.22", "In -0.68 0.40 -2.49", "Al -0.12 0.07 2.30", "Se -0.24 2.41 2.64", "Se -2.21 -1.00 2.64", "Se 1.84 -1.06 3.12", "Se -0.29 2.84 -3.11", "Se -2.60 -1.17 -3.11", "Se 1.80 -1.04 -2.71", "In 1.76 -3.42 -1.34", "In 3.84 0.19 -1.34", "In 1.76 -3.30 1.57", "In 3.73 0.13 1.57", "In -2.30 3.72 -1.54", "In -4.37 0.14 -1.54", "In -2.27 3.60 1.27", "In 1.76 3.60 1.31", "In -4.25 0.17 1.27", "In -2.24 -3.33 1.31", "In 1.73 3.66 -1.51", "In -2.30 -3.33 -1.51"], "next_states_found": [{"higher_by_eV": {"HSE06": 0.02}, "net_spin_μB": 1, "structure": "One Al lies in the sheet's middle plane, bridging two atoms, with 2 Se at 2.40 Å and 4 In at 2.86 Å."}]}, {"charge": 1, "method": "HSE06", "net_spin_μB": 0, "structure": "One In lies 1.05 Å inwards and 0.67 Å sideways from a site of In, with 1 Al at 2.61 Å, 1 Se at 2.67 Å and 1 In at 2.70 Å. From it, that site's other neighbours are 2 Se at 4.38 Å. One In lies 0.98 Å outwards and 0.99 Å sideways from a site of In, with 2 Se at 2.60 Å and 1 In at 2.70 Å. One Al lies 0.85 Å outwards and 0.25 Å sideways from a site of In, with 3 Se at 2.42 Å and 1 In at 2.61 Å. Those two sites are 2.80 Å apart, one above the other. The sheet bends by 0.2 Å across the cell.", "Bader_charges_e": ["In +0.03", "In +0.66", "Al +2.08"], "one_electron_levels_in_the_gap_eV": {"HSE06": ["0.24: filled, 47% on In, 47% on Se, 6% on Al", "2.03: empty, 69% on In, 27% on Se"], "r²SCAN+rVV10 with spin–orbit coupling": ["0.24 (×2): filled", "1.66 (×2): empty"]}, "charge_correction_eV": 0.69, "nearest_atoms": ["In 0.60 -0.35 -0.38", "In -0.84 0.49 -2.50", "Al 0.23 -0.14 2.20", "Se 2.15 -1.24 3.13", "Se 0.03 2.23 2.65", "Se -1.92 -1.14 2.66", "Se 2.05 -1.19 -2.46", "Se -0.07 2.83 -3.33", "Se -2.48 -1.35 -3.32", "In -1.99 3.63 -1.61", "In -4.13 -0.10 -1.61", "In 4.11 -0.03 -1.24", "In 2.08 -3.55 -1.24", "Se -4.03 2.33 -2.73", "In 4.03 -0.06 1.59", "In 2.07 -3.47 1.60", "In -1.93 -3.42 1.25", "In 1.99 3.38 1.24", "In -1.93 3.41 1.21", "In -3.92 -0.04 1.21", "In -2.01 -3.39 -1.60", "In 1.92 3.44 -1.61"]}, {"charge": 0, "method": "HSE06", "net_spin_μB": 1, "structure": "One In lies 1.06 Å inwards and 1.03 Å sideways from a site of In, with 1 Al at 2.61 Å, 3 In at 2.71, 3.29 and 3.31 Å and 1 Se at 2.78 Å. From it, that site's other neighbours are 2 Se at 4.07 and 4.84 Å. One In lies 0.89 Å outwards and 0.91 Å sideways from a site of In, with 2 Se at 2.62 and 2.69 Å and 1 In at 2.71 Å. One Al lies 0.74 Å outwards and 0.22 Å sideways from a site of In, with 3 Se at 2.43 (×2) and 2.45 Å and 1 In at 2.61 Å. Those two sites are 2.80 Å apart, one above the other. The sheet bends by 0.2 Å across the cell.", "largest_moments_μB": ["In 0.30", "In 0.09", "In 0.09", "Al 0.09", "Se 0.06"], "Bader_charges_e": ["In -0.19", "In +0.62", "Al +2.00"], "one_electron_levels_in_the_gap_eV": {"HSE06": ["0.58: up, filled, 48% on Se, 46% on In, 6% on Al", "1.33: up, filled, 58% on In, 35% on Se, 8% on Al", "0.67: down, filled, 47% on In, 47% on Se, 6% on Al", "2.15: down, empty, 53% on In, 41% on Se, 6% on Al"], "r²SCAN+rVV10 with spin–orbit coupling": ["0.59: filled", "0.66: filled", "1.18: filled", "1.79: empty"]}, "nearest_atoms": ["In 0.33 -0.84 -0.40", "In -0.68 0.65 -2.42", "Al 0.26 0.02 2.06", "Se 0.10 2.39 2.60", "Se 2.21 -1.06 3.05", "Se -1.88 -0.97 2.70", "Se 2.11 -1.04 -2.52", "Se 0.03 3.01 -3.31", "Se -2.42 -1.15 -3.39", "In -1.81 -3.06 -1.56", "In 2.19 -3.41 -1.35", "In -1.91 3.78 -1.62", "In -4.01 0.07 -1.64", "In 2.12 -3.28 1.49", "In -1.94 -3.26 1.29", "Se -3.97 2.51 -2.74", "In 4.08 0.12 1.53", "In -3.82 0.12 1.19", "In -1.86 3.57 1.20", "In 2.06 3.56 1.23", "In 2.01 3.63 -1.60", "In 4.10 0.13 -1.29"], "next_states_found": [{"higher_by_eV": {"HSE06": 0.1}, "net_spin_μB": 1, "structure": "One In lies 1.32 Å inwards and 0.98 Å sideways from a site of In, with 1 Al at 2.56 Å and 3 In at 2.67 and 3.38 (×2) Å. From it, that site's other neighbours are 3 Se at 3.74, 3.76 and 4.35 Å. One Al lies 1.10 Å outwards and 0.11 Å sideways from a site of In, with 3 Se at 2.44 and 2.46 (×2) Å and 1 In at 2.56 Å. The sheet bends by 0.1 Å across the cell."}]}, {"charge": -1, "method": "HSE06", "net_spin_μB": 0, "structure": "One In lies 1.44 Å inwards and 1.18 Å sideways from a site of In, with 1 Al at 2.57 Å and 3 In at 2.68 and 3.04 (×2) Å. From it, that site's other neighbours are 3 Se at 3.79, 3.81 and 4.50 Å. One Al lies 0.94 Å outwards and 0.15 Å sideways from a site of In, with 3 Se at 2.47 Å and 1 In at 2.57 Å. The sheet bends by 0.2 Å across the cell.", "Bader_charges_e": ["In -0.44", "Al +1.93"], "one_electron_levels_in_the_gap_eV": {"HSE06": ["0.05: filled, 66% on Se, 34% on In", "1.10: filled, 48% on Se, 42% on In, 10% on Al", "1.59: filled, 56% on In, 38% on Se, 6% on Al"], "r²SCAN+rVV10 with spin–orbit coupling": ["0.06 (×2): filled", "1.07 (×2): filled", "1.48 (×2): filled"]}, "charge_correction_eV": 0.67, "nearest_atoms": ["In 0.45 0.25 -0.19", "Al -0.45 -0.25 2.16", "Se -2.53 -1.47 2.70", "Se -0.60 2.07 2.99", "Se 1.49 -1.56 2.97", "In -0.75 -0.46 -2.48", "In 3.14 -0.30 -1.50", "In 1.33 2.87 -1.49", "In 3.43 -0.45 1.39", "In 1.33 3.19 1.40", "Se -0.65 2.26 -3.21", "Se 1.64 -1.71 -3.24", "In -2.46 3.06 1.34", "In 1.43 -3.67 1.33", "In -2.53 -3.70 1.24", "In -4.46 -0.35 1.24"], "next_states_found": [{"higher_by_eV": {"HSE06": 0.36}, "net_spin_μB": 2, "structure": "One In lies 1.27 Å inwards and 0.95 Å sideways from a site of In, with 1 Al at 2.56 Å and 3 In at 2.67 and 3.12 (×2) Å. From it, that site's other neighbours are 3 Se at 3.96 (×2) and 4.67 Å. One In lies 1.20 Å outwards from a site of In, with 3 Se at 2.66 and 2.71 (×2) Å and 1 In at 2.67 Å. One Al lies 0.94 Å outwards and 0.23 Å sideways from a site of In, with 3 Se at 2.45 (×2) and 2.47 Å and 1 In at 2.56 Å. Those two sites are 2.80 Å apart, one above the other. The sheet bends by 0.2 Å across the cell."}]}], "lowest_neutral_shapes_of_the_search": [{"method": "r²SCAN+rVV10, roughly, in the small cell", "above_the_lowest_eV": 0.0, "net_spin_μB": 1, "structure": "One In lies 1.09 Å inwards and 0.92 Å sideways from a site of In, with 1 Al at 2.59 Å, 3 In at 2.68, 3.14 and 3.36 Å and 1 Se at 2.82 Å. From it, that site's other neighbours are 2 Se at 4.05 and 4.77 Å. One In lies 0.95 Å outwards and 0.94 Å sideways from a site of In, with 3 Se at 2.61, 2.67 and 3.10 Å and 2 In at 2.68 and 3.40 Å. One Al lies 0.81 Å outwards and 0.28 Å sideways from a site of In, with 3 Se at 2.43 (×2) and 2.45 Å and 1 In at 2.59 Å. Those two sites are 2.78 Å apart, one above the other."}, {"method": "r²SCAN+rVV10, roughly, in the small cell", "above_the_lowest_eV": 0.11, "net_spin_μB": 1, "structure": "One In lies 1.33 Å inwards and 0.93 Å sideways from a site of In, with 1 Al at 2.55 Å and 3 In at 2.67 and 3.31 (×2) Å. From it, that site's other neighbours are 3 Se at 3.74, 3.80 and 4.29 Å. One Al lies 1.12 Å outwards and 0.17 Å sideways from a site of In, with 3 Se at 2.44 and 2.46 (×2) Å and 1 In at 2.55 Å."}, {"method": "r²SCAN+rVV10, roughly, in the small cell", "above_the_lowest_eV": 0.38, "net_spin_μB": 1, "structure": "One In lies 0.58 Å from the sheet's middle plane, in a hollow, with 2 Se at 2.70 and 3.02 Å, 1 Al at 2.85 Å and 4 In at 2.91, 3.00, 3.09 and 3.12 Å. One Al lies 0.33 Å inwards and 1.30 Å sideways from a site of In, with 2 Se at 2.40 and 2.49 Å and 3 In at 2.76, 2.85 and 2.98 Å. From it, that site's other neighbours are 1 Se at 3.95 Å."}, {"method": "r²SCAN+rVV10, roughly, in the small cell", "above_the_lowest_eV": 0.53, "net_spin_μB": 1, "structure": "One In lies 0.76 Å outwards and 0.98 Å sideways from a site of In, with 1 Al at 2.57 Å, 2 Se at 2.60 and 2.67 Å and 2 In at 3.35 and 3.39 Å. From it, that site's other neighbours are 1 Se at 3.20 Å and 1 In at 4.24 Å. One Al lies 0.81 Å inwards and 1.15 Å sideways from a site of In, with 1 Se at 2.47 Å and 4 In at 2.57, 2.60, 3.06 and 3.15 Å. The sheet bends by 0.1 Å across the cell."}], "the_same_neutral_atoms_as_another_defect": {"lower_by_eV": {"HSE06": 1.63, "r²SCAN+rVV10": 1.44}, "method": "HSE06", "net_spin_μB": 1, "structure": "One In lies 2.07 Å beyond the sheet's outer plane of atoms, in a hollow, with 3 Se at 3.13 Å. One Al lies 0.07 Å outwards from a site of In, with 3 Se at 2.42 and 2.45 (×2) Å and 1 In at 2.70 Å."}, "run_times": ["r²SCAN+rVV10 single point in our DFT code (36 atoms): 12 s on 4 vCPUs (AMD EPYC).", "r²SCAN+rVV10 rough relaxations of the search, up to eight in turn, in our DFT code, 19 runs (37 atoms): 61 to 1,451 s each on 4 vCPUs (AMD EPYC 9755).", "relaxations with a learned potential, and not DFT (37 atoms): 3 s on one shared H100.", "r²SCAN+rVV10 single point in our DFT code, 6 runs (144 to 145 atoms): 79 to 338 s each on 16 vCPUs (AMD EPYC, AMD EPYC 9755).", "r²SCAN+rVV10 relaxation in our DFT code, 14 runs (145 atoms): 268 to 1,024 s each on 16 vCPUs (AMD EPYC 9755).", "HSE06 single point in our DFT code (144 atoms): 15 s on one H200.", "HSE06 relaxation in our DFT code, 19 runs (145 atoms): 17 to 44 s each on one H100.", "r²SCAN+rVV10 relaxation in our DFT code, in which at least one calculation stopped for want of memory (145 atoms): 649 s on 16 vCPUs (AMD EPYC 9755).", "r²SCAN+rVV10 relaxation in our DFT code (145 atoms): 38 s on one H100.", "r²SCAN+rVV10 search for a lower electronic state in our DFT code, 5 runs (145 atoms): 870 to 946 s each on 16 vCPUs (AMD EPYC 9755, Intel Xeon Platinum 8375C).", "HSE06 search for a lower electronic state in our DFT code, 7 runs (145 atoms): 46 to 61 s each on one H100.", "screened hybrid single point in our DFT code (144 atoms): 53 s on one H200.", "screened hybrid single point with a search for a lower electronic state in our DFT code, 4 runs (145 atoms): 86 to 180 s each on one H100.", "rev-vdW-DF2 single point in our DFT code (144 atoms): 48 s on 16 vCPUs (AMD EPYC).", "rev-vdW-DF2 relaxation with a search for a lower electronic state in our DFT code, 4 runs (145 atoms): 261 to 1,309 s each on 16 vCPUs (AMD EPYC 9755, Intel Xeon 6975P-C).", "r²SCAN+rVV10 spin–orbit single point in our DFT code (144 atoms): 18 s on one H200.", "r²SCAN+rVV10 spin–orbit single point with a search for a lower electronic state in our DFT code, 4 runs (145 atoms): 20 to 56 s each on one H100.", "r²SCAN+rVV10 search for a lower electronic state in our DFT code, in which at least one calculation stopped for want of memory (145 atoms): 366 s on 16 vCPUs (AMD EPYC 9755).", "r²SCAN+rVV10 search for a lower electronic state in our DFT code (145 atoms): 27 s on one H100."]}